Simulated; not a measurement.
{"formula": "Zr3Zn3O", "space_group": "Fd-3m", "property": "electric field gradients and quadrupole couplings", "method": {"name": "r²SCAN", "program": "dft", "known_error": "In our tests on 74 crystals, none a known magnet or with a U, 83 quadrupole couplings lay typically 10% from the measured ones, but small ones can be far off, and in four salts with nearly degenerate d orbitals Fe's Mössbauer splittings were mostly 1.6 to 3 times too large."}, "notes": ["The gradients are for atoms at rest. Vzz is the tensor's principal value of largest size. A coupling is the size of eQVzz/h, for the isotope's tabulated quadrupole moment Q (Stone, IAEA, INDC(NDS)-0833, 2021). A site's number counts its element's sites in the structure's order.", "The gradients are those of the magnetic state, whose order, uneven filling of the orbitals or slight distortion can give a site a gradient or an asymmetry that the structure's symmetry forbids. Where it makes a site's atoms differ, the largest is given. An NQR line leaves out the hyperfine field of that order, which would split it."], "caution": "Some of these results are doubtful; see the notes after them.", "structure": {"origin_choice": 2, "cell": {"a": 12.08}, "sites": [["Zr", "48f", 0.4379, 0.125, 0.125], ["Zn", "16c", 0, 0, 0], ["Zn", "32e", 0.206, 0.206, 0.206], ["O", "16d", 0.5, 0.5, 0.5]], "relaxed_in": "r²SCAN", "starting_structure": "a calculated one from the Alexandria database"}, "values": {"sites": {"Zr": {"Vzz_1e21_V_per_m2": -2.65, "asymmetry": 0.5, "isotope": "91Zr", "quadrupole_coupling_size_MHz": 11.3, "highest_NQR_line_MHz": 3.23}, "Zn1": {"Vzz_1e21_V_per_m2": 1.51, "asymmetry": 0.0, "Vzz_axis": "along ⟨111⟩", "isotope": "67Zn", "quadrupole_coupling_size_MHz": 4.46, "highest_NQR_line_MHz": 1.34}, "Zn2": {"Vzz_1e21_V_per_m2": -0.51, "asymmetry": 0.0, "Vzz_axis": "along ⟨111⟩", "isotope": "67Zn", "quadrupole_coupling_size_MHz": 1.51, "highest_NQR_line_MHz": 0.453}, "O": {"Vzz_1e21_V_per_m2": -0.64, "asymmetry": 0.0, "isotope": "17O", "quadrupole_coupling_size_MHz": 0.398, "highest_NQR_line_MHz": 0.119}}}, "ground_state": {"method": "r²SCAN", "program": "dft", "energy_above_hull_meV_per_atom": 14, "magnetic_order": "ferromagnetic", "kind_of_order_is_decided_in_this_method": false}, "notes_on_the_results": {"notes": ["At Zr and O, a coarser mesh of k-points may change the gradient by up to a quarter, or by 0.04 × 10²¹ V/m² where it is small.", "The remaining notes are on the crystal's structure and ground state.", "DFT often gives a metal weak moments that the real one lacks, so this one's may not be real."]}, "run_times": {"this_property": ["r²SCAN single point with electric field gradients, 2 runs (28 atoms, spin-polarised): 25 s (5×5×5 k-mesh) and 41 s (6×6×6 k-mesh) on 16 vCPUs (AMD EPYC)."]}}